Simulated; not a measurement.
{"formula": "Zr2TiSe6", "space_group": "C2/m", "property": "refractive index and optical absorption", "method": {"name": "r²SCAN+rVV10 by independent particles, moved to HSE06's gap, without excitons, local fields, phonons or spin–orbit coupling", "program": "dft", "known_error": "In our tests on 54 crystals with direct gaps over 1.2 eV, it missed the refractive index measured below the gap by 3% on average, while Abbe numbers were about a quarter too high, and absorption near the edge was often only half the measured."}, "caution": "Some of these results are doubtful; see the notes after them.", "values": {"refractive_index_at_long_wavelengths": 3.55, "electronic_permittivity": 12.6, "refractive_index_at_589_nm": 4.33, "refractive_index_at_589_nm_by_polarisation": {"at 30° from a": 3.11, "at 46° from c": 4.79, "along b": 4.88}, "birefringence_at_long_wavelengths": 0.739, "birefringence_at_589_nm": 1.771, "abbe_number": null, "onset_of_direct_absorption_at_1_per_μm_eV": 1.05, "onset_above_band_gap_eV": 0.41, "onset_of_direct_absorption_at_10_per_μm_eV": 1.49, "direct_absorption_at_589_nm_per_μm": 42, "efficiency_of_an_ideal_solar_cell_0.5_μm_thick_by_direct_absorption_percent": 15.9}, "structure": {"cell": {"a": 13.891, "b": 3.715, "c": 8.901, "beta": 106.15}, "sites": [["Zr", "4i", 0.3341, 0, 0.6718], ["Ti", "2a", 0, 0, 0], ["Se", "4i", 0.0231, 0, 0.2966], ["Se", "4i", 0.3091, 0, 0.3594], ["Se", "4i", 0.3673, 0, 0.9812]], "relaxed_in": "r²SCAN+rVV10", "starting_structure": "a calculated one from the Alexandria database"}, "ground_state": {"method": "r²SCAN+rVV10", "program": "dft", "energy_above_hull_meV_per_atom": 16, "magnetic_order": "none"}, "notes_on_the_results": {"notes": ["Every transition is moved up by 0.46 eV, which makes the least direct gap 0.77 eV, as in HSE06. The band gap in HSE06 is 0.64 eV, and without phonons nothing is absorbed between the two.", "The transition across r²SCAN+rVV10's least direct gap, at Γ, is weak: its Kane energy 2|p|²/m is 0.13 eV, as a mean over polarisations. That is summed over the 2 transitions within about 0.03 eV of the lowest. The first transition at that point whose mean Kane energy is 1 eV or more lies 0.50 eV higher.", "Some polarisation reaches 1 per μm at 0.84 eV, and at 1.44 eV all of them do, a spread of 0.60 eV. The first polarisation lies along b and the last at 26° from a, 90° apart.", "Up to 8 eV, the mean ε₂, smoothed, has peaks of 18 at 2.3 eV and 9.1 at 5.7 eV.", "Light of 589 nm lies above the direct gap, so the index there is the real part of a complex one, which we haven't tested and which can change fast with the wavelength. The mean index doesn't rise from 656 nm to 486, where it is 4.61 and 2.69, so it has no Abbe number.", "Sunlight (AM1.5G) offers 61.1 mA/cm² above the band gap of 0.64 eV, of which a film 500 nm thick on a mirror, with no reflection at its front, absorbs 47.5 by direct transitions. With only the radiative loss of a perfect absorber with that gap, a film's efficiency would be 15.9%. That is as uncertain as the absorption near the edge.", "The shift exceeds the gap that it corrects, so the strength of the absorption near the edge is uncertain. Local fields would lower the index and the absorption most for light polarised perpendicular to its layers. In our tests on four layered semiconductors, that index less the one within the layers was 0.2 to 0.6 too high, so a large birefringence may be half the real one, and a small one many times too small or of the wrong sign.", "Spin–orbit coupling, which is left out, narrows the least direct gap by 0.17 eV, and may move the onsets by as much.", "The onsets share the error of HSE06's gap. In our tests on 27 semiconductors to which it gave under 1 eV, HSE06 missed the measured gap by 0.2 eV on average.", "The remaining notes are on the crystal's structure and ground state.", "In r²SCAN+rVV10, a gap as narrow as this crystal's is often half the real one, or less."]}, "run_times": {"this_property": ["HSE06 single point with band energies, 2 runs (9 atoms, 60 k-points): 34 s (bands at 5 k-points) and 37 s (bands at 4 k-points) on 16 vCPUs (AMD EPYC).", "HSE06 single point (9 atoms, 60 k-points): 58 s on 16 vCPUs (AMD EPYC).", "r²SCAN+rVV10 single point with independent-particle optics, 2 runs (9 atoms, 144 k-points): 51 s (1 k-point for the optics, 27 empty bands) and 14 min (56 empty bands) on 4 vCPUs (AMD EPYC).", "Together these used 92 vCPU-minutes."]}}